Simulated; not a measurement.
{"formula": "SnGe3Te4", "space_group": "R3m", "property": "relaxed structure and formation energy", "method": {"name": "r²SCAN+rVV10", "program": "dft", "known_error": "On compounds with a large volume per atom in our tests, it missed measured formation enthalpies by 0.06 eV per atom and volumes by 1.7% on average. Its competing phases and elements may have used one too. Put on one zero, their energies agreed within 0.13 meV per atom in nine of ten, but about one magnetic run in fifty ended in another state."}, "notes": ["A learned potential took the relaxation's first steps, and DFT finished it. No distortion of lower symmetry was looked for, except any that an order of spins or orbitals brings, so the crystal may be unstable against one.", "The values with spin–orbit coupling rest on a further run, with no atom moved. All the others leave it out.", "The hull is built from a list of measured and predicted phases of these elements, in the same method. Most of those were relaxed by a learned potential and then loosely by DFT, which in a few left the potential's cell as it was.", "A label such as Te1 counts that element's sites, in the structure's order.", "The formation energy is relative to grey Sn, diamond Ge and trigonal Te.", "Its two gaps alone don't show whether spin–orbit coupling has inverted the bands."], "caution": "Some of these results are doubtful; see the notes after them.", "values": {"formation_energy_eV_per_atom": -0.085, "energy_above_hull_meV_per_atom": 38, "cohesive_energy_eV_per_atom": 3.29, "band_gap_eV": 0.1, "gap_is_direct": true, "least_direct_gap_eV": 0.1, "density_g_per_cm3": 6.1, "volume_Å3_per_atom": 28.81, "magnetic_order": "none", "formation_energy_with_spin_orbit_eV_per_atom": -0.076, "band_gap_with_spin_orbit_eV": 0.09, "least_direct_gap_with_spin_orbit_eV": 0.09, "dimensions_of_bonding": 3, "is_polar": true, "nearest_neighbours_Å": {"Ge–Te": 2.83, "Sn–Te": 2.98}, "neighbours": {"Sn": "6 Te (3 at 2.98 and 3 at 3.16 Å) [SnTe₆ octahedron, angles 83 to 93°]", "Ge": "6 Te (3 at 2.83 to 2.84 and 3 at 3.33 to 3.34 Å)", "Te1": "6 Ge (3 at 2.84 and 3 at 3.33 Å)", "Te2": "4 Ge (2 at 2.83 and 2 at 3.34 Å) and 2 Sn at 2.98 and 3.16 Å"}, "lowest_mixture_of_other_formulas": [{"formula": "GeTe", "space_group": "R-3m", "share_of_atoms": 0.75, "formation_energy_eV_per_atom": -0.069, "structure_is_from": "Alexandria"}, {"formula": "SnTe", "space_group": "Fm-3m", "share_of_atoms": 0.25, "formation_energy_eV_per_atom": -0.283, "structure_is_from": "the Materials Project"}], "energy_above_that_mixture_meV_per_atom": 38}, "structure": {"cell": {"a": 8.494, "c": 11.069}, "sites": [["Sn", "3a", 0, 0, 0], ["Ge", "9b", 0.1666, 0.8334, 0.315], ["Te", "3a", 0, 0, 0.5189], ["Te", "9b", 0.1694, 0.8306, 0.8517]], "relaxed_in": "r²SCAN+rVV10", "before_relaxation": {"source": "an ordered model of a disordered alloy, made by putting other elements into a structure from the Materials Project or the Crystallography Open Database and relaxing it with the learned potential PET-OMat", "space_group": "R3m", "cell": {"a": 8.594, "c": 11.221}, "sites": [["Sn", "3a", 0, 0, 0], ["Ge", "9b", 0.1662, 0.8338, 0.3169], ["Te", "3a", 0, 0, 0.5231], ["Te", "9b", 0.1704, 0.8296, 0.8541]]}}, "notes_on_the_results": {"notes": ["With a gap as narrow as this crystal's, r²SCAN+rVV10 can put the wrong valley lowest, as it does in Ge.", "Through its 6 Te, Sn shares edges with 12 Ge, and corners with 6 Sn (Sn–Te–Sn 173°). Through its 6 Te, Ge shares edges with 4 Sn and 8 Ge, and corners with 6 Ge (Ge–Te–Ge 168°).", "Another structure of this formula, one from Alexandria in space group Pmn2_1, lies 3 meV per atom above the crystal, which counts as a tie, and its volume is about 2% smaller.", "No moments survive from a start with parallel spins.", "The band gap is direct, at the zone-boundary point k = (0, 0, 1.5). Here k is in the reciprocal axes of the conventional cell.", "In r²SCAN+rVV10, a gap as narrow as this crystal's is often half the real one, or less."]}, "run_times": {"relaxation_and_ground_state": ["The learned potential PET-MAD, first guess at the structure, which DFT may not use (8 atoms): 14 s on 4 vCPUs (Intel Xeon).", "r²SCAN+rVV10 single point, 4 runs (8 atoms): from 10 s (50 k-points, spin-polarised) to 18 s (500 k-points) on 4 vCPUs, summing to 54 s.", "r²SCAN+rVV10 relaxation (8 atoms, 108 k-points, 8 steps): 37 s on 4 vCPUs (Intel Xeon Platinum 8375C).", "r²SCAN+rVV10 single point with band energies, 2 runs (8 atoms, 108 k-points): 9 s (bands at 28 k-points) and 1.7 min (bands at 69 k-points) on 4 vCPUs (AMD EPYC).", "r²SCAN+rVV10+SOC single point with band energies (8 atoms, 54 k-points, bands at 10 k-points): 67 s on 4 vCPUs (Intel Xeon Platinum 8259CL).", "r²SCAN+rVV10+SOC single point with band energies (8 atoms, 54 k-points, with a search for the band edges over many further k-points): 14 s on 16 vCPUs (Intel Xeon).", "Together these used 23 vCPU-minutes."]}}